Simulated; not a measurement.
{"series": "Cu between the atoms in different crystals, at a charge of 0, as a scatterer of heat", "what_changes": "the host, in order of its own conductivity", "about": "These values are gathered from the members' own records, and the series may have further members that aren't given here. A pair of members is compared in the methods that have both. The methods disagree on it if two put it in opposite orders, each by more than any stated margin, and it's otherwise too close to tell if one is within that margin. Signs are counted likewise. A percentage is null where the mean size is within the margin. Agreement between methods doesn't show that they're right.", "quantities": [{"quantity": "the thermal resistivity that 1e20 defects per cm³ add at 300 K, in m K/kW", "methods_and_checks": ["Each value is from VASP's force constants in that method, our T-matrix for one defect, and phono3py's Boltzmann equation, with our own sum over the three lowest branches. HSE06 and PBEsol take part of their force constants from r²SCAN, so the three aren't independent. Scattering by free carriers is left out, and for dopants that give them the measured added resistivity is typically four times r²SCAN's. For other impurities r²SCAN's is typically off by a factor of 1.6, either way. Both missed our pass mark of 1.5. Defects nearly always lower the conductivity, so the tally of signs says little here."], "members": [{"member": "Si", "r²SCAN": 6.92, "HSE06": 6.66, "PBEsol": 8.45}, {"member": "diamond", "note": "It's rough in r²SCAN and PBEsol, for a reason that its own record gives.", "r²SCAN": 2.29, "PBEsol": 2.43}], "agreement": {"all methods": {"on_each_member's_sign": {"agree": 2, "disagree": 0}, "on_each_pair's_order": {"agree": 1, "disagree": 0}}, "PBEsol against r²SCAN": {"on_each_member's_sign": {"agree": 2, "disagree": 0}, "on_each_pair's_order": {"agree": 1, "disagree": 0}, "mean_difference": 0.835, "mean_absolute_difference_as_percent_of_the_mean_size": 18.1, "mean_absolute_difference_in_changes_between_members_as_percent_of_their_mean_size": 30.0}}}, {"quantity": "the fall in the conductivity, as a mean over directions, at 300 K with 1e20 defects per cm³, in per cent", "methods_and_checks": ["Each value is from VASP's force constants in that method, our T-matrix for one defect, and phono3py's Boltzmann equation, with our own sum over the three lowest branches. HSE06 and PBEsol take part of their force constants from r²SCAN, so the three aren't independent. Scattering by free carriers is left out, and for dopants that give them the measured added resistivity is typically four times r²SCAN's. For other impurities r²SCAN's is typically off by a factor of 1.6, either way. Both missed our pass mark of 1.5. Defects nearly always lower the conductivity, so the tally of signs says little here."], "members": [{"member": "Si", "r²SCAN": 52.4, "HSE06": 52.7, "PBEsol": 51.8}, {"member": "diamond", "note": "It's rough in r²SCAN and PBEsol, for a reason that its own record gives.", "r²SCAN": 83.8, "PBEsol": 84.4}], "agreement": {"margin": 1.0, "all methods": {"on_each_member's_sign": {"agree": 2, "disagree": 0}, "on_each_pair's_order": {"agree": 1, "disagree": 0}}, "PBEsol against r²SCAN": {"on_each_member's_sign": {"agree": 2, "disagree": 0}, "on_each_pair's_order": {"agree": 1, "disagree": 0}, "mean_difference": 0.0, "mean_absolute_difference_as_percent_of_the_mean_size": 0.9, "mean_absolute_difference_in_changes_between_members_as_percent_of_their_mean_size": 3.8}}}]}